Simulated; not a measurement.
{"material": "amorphous As₂₂Te₇₈", "family": "infrared chalcogenide glasses", "design": {"base": "Te", "second": "As", "second_percent": 22, "third": null, "third_percent": 0, "fourth": null, "fourth_percent": 0}, "nominal_atomic_percent": {"As": 22.0, "Te": 78.0}, "method": "One cell of this glass, which learned potentials quenched from the melt and DFT then relaxed. One cell's values scatter about the glass's. The melts were cooled under a load, which was chosen to bring six trial glasses near their measured densities. So fast a quench leaves more disorder than a real glass has, and the composition may really crystallise or unmix. VASP then calculated the cells in r²SCAN+rVV10 at one k-point, without spin. A cell counts as relaxed if no force is over 0.15 eV/Å. A learned potential proposes how the ions follow a strain or a field, and directions in which it slides are pinned. That can leave one cell's modulus a fifth too high. The moduli are Voigt's averages, an upper bound. Neighbours are counted within 0.4 Å of the sum of their covalent radii but not across four-membered rings, and their means are over the atoms. The mean bond length averages each kind of bond's median. The formation energy is from the elements' crystals and molecules, whose runs had their own cutoff and k-meshes, with no correction. The electrons' responses are plain r²SCAN's. The spectrum is of independent electrons on a finer mesh, with the empty bands raised by HSE06's shift. Tauc's line is fitted where α is 100,000 to 400,000 per cm. The index is at 1550 nm, from that spectrum alone. The index leaves out the defects' absorption, below the Tauc gap or under 0.25 eV in r²SCAN. A nearly gapless cell's index can be a fifth from the others'.", "check_against_measurements": {"summary": "Against measurements on chalcogenide films and glasses, this method's mean error, and its root-mean-square error in a change, were: density 3% low and 4% (32 cases, and 1 with no value); Young's modulus 14% low and 20% (32 cases); index 7% high and 11% (18 cases); dielectric constant κ 4% high and 24% (8 cases, and 2 with no value); Tauc gap 22% low and 29% (27 cases). Over amorphous materials of all sorts, they were 1% high and 2% for 50 bond lengths, and 1% high and 13% for 53 coordination numbers. Between like materials the Tauc gap did no better than predicting no change. There were too few cases to judge dielectric constant κ. No formation energy or thermal conductivity was compared.", "properties": {"density": {"bar": "met", "least_change_taken_as_resolved": "10%"}, "Young's modulus": {"bar": "missed, with an error in a change of 20%, against a bar of 13% and 44% for predicting no change", "least_change_taken_as_resolved": "22%"}, "refractive index": {"bar": "missed, with an error in a change of 11%, against a bar of 3.5% and 22% for predicting no change", "least_change_taken_as_resolved": "13%"}, "mean bond length": {"bar": "missed, with an error in a change of 2.7% among films, against a bar of 2% and 22% for predicting no change", "least_change_taken_as_resolved": "4%"}, "mean coordination number": {"bar": "missed, with an error in a change of 13% (15% among films), against a bar of 10% and 69% for predicting no change", "least_change_taken_as_resolved": "17%"}}, "failed": {"Tauc gap, between like materials": "an error in a change of 29%, against a bar of 9% and 24% for predicting no change"}}, "atoms_in_the_cell": {"As": 22, "Te": 78}, "density_g_per_cm3": 5.503, "youngs_modulus_gpa": 17.152, "mean_coordination": 2.32, "mean_bond_length_angstrom": 2.732, "formation_energy_ev_per_atom": 0.124, "bulk_modulus_gpa": 15.005, "shear_modulus_gpa": 6.549, "failures": [], "structure_from_the_learned_potential": {"cubic_cell_side_angstrom": 14.904, "positions_angstrom": {"As": [[3.044, 1.421, 3.328], [1.874, 10.306, 3.607], [2.554, 12.805, 9.429], [9.616, 0.058, 4.374], [6.684, 12.446, 14.008], [1.042, 8.981, 1.653], [14.187, 3.088, 10.203], [5.976, 4.11, 10.913], [3.306, 12.051, 11.697], [9.095, 10.488, 12.394], [4.191, 8.942, 13.239], [2.353, 12.55, 2.65], [13.093, 6.9, 3.751], [3.966, 6.448, 13.082], [11.814, 13.946, 1.673], [9.303, 9.689, 5.628], [10.005, 13.979, 13.21], [3.443, 11.84, 0.541], [5.761, 4.897, 6.574], [1.424, 13.371, 12.61], [0.148, 12.933, 1.645], [9.098, 11.972, 14.371]], "Te": [[14.896, 7.201, 6.643], [14.366, 10.645, 4.565], [11.643, 9.023, 6.659], [9.98, 7.805, 9.369], [10.204, 3.806, 10.761], [12.313, 9.308, 10.203], [11.355, 12.785, 7.436], [8.097, 3.385, 14.144], [7.226, 12.017, 10.949], [0.794, 4.023, 14.308], [7.34, 13.756, 5.125], [0.625, 2.971, 7.337], [2.588, 9.995, 7.592], [5.045, 3.146, 8.533], [2.981, 5.102, 1.528], [12.963, 5.399, 10.138], [14.407, 0.929, 4.06], [3.559, 12.024, 5.937], [8.787, 0.357, 8.778], [8.781, 11.651, 7.294], [3.107, 14.572, 14.313], [12.215, 5.039, 2.112], [12.764, 1.488, 1.867], [11.607, 13.19, 4.721], [12.921, 8.977, 1.88], [3.728, 8.969, 0.959], [4.849, 6.513, 10.611], [6.736, 0.168, 14.219], [8.994, 6.405, 11.582], [9.273, 14.73, 1.731], [13.781, 6.843, 0.25], [7.576, 0.764, 11.433], [7.131, 8.992, 1.438], [4.783, 0.399, 10.849], [4.781, 3.08, 0.475], [10.158, 10.817, 3.394], [12.398, 13.391, 14.079], [8.073, 5.609, 0.816], [13.535, 4.774, 6.316], [4.072, 3.08, 12.456], [11.402, 6.652, 13.453], [0.585, 11.316, 14.503], [9.38, 4.534, 7.876], [3.499, 6.136, 6.27], [5.86, 9.536, 4.544], [14.571, 11.455, 10.552], [1.252, 3.396, 3.155], [12.909, 1.49, 6.377], [7.98, 4.864, 3.486], [1.696, 0.251, 10.382], [4.993, 6.984, 3.978], [6.044, 14.863, 2.835], [13.189, 13.921, 10.418], [0.449, 6.806, 9.368], [10.979, 6.526, 5.46], [3.521, 0.9, 5.868], [9.704, 8.306, 2.152], [2.448, 4.63, 8.895], [8.199, 2.21, 6.837], [12.001, 1.748, 9.481], [14.796, 10.995, 7.447], [1.357, 6.25, 12.683], [5.241, 2.879, 3.523], [7.543, 8.625, 13.556], [5.887, 9.449, 7.597], [7.278, 6.748, 7.743], [5.949, 12.182, 1.762], [6.132, 9.502, 10.512], [1.196, 6.887, 3.29], [10.952, 3.207, 13.6], [4.976, 13.559, 8.599], [1.517, 13.906, 6.383], [2.05, 9.724, 11.89], [10.511, 12.883, 10.803], [11.886, 9.369, 12.949], [13.831, 2.422, 12.796], [0.697, 0.405, 0.629], [10.461, 3.701, 4.028]]}}, "structure_relaxed_by_dft": {"cubic_cell_side_angstrom": 15.184, "positions_angstrom": {"As": [[3.005, 1.41, 3.642], [1.697, 10.543, 3.508], [2.932, 12.971, 9.642], [9.916, 0.037, 4.462], [7.12, 12.298, 14.668], [0.915, 9.269, 1.511], [14.745, 3.152, 9.911], [6.158, 4.188, 10.8], [3.46, 12.557, 12.005], [9.639, 10.288, 13.042], [4.743, 9.298, 13.152], [2.339, 12.74, 2.533], [12.757, 7.191, 3.661], [4.258, 6.814, 13.244], [12.106, 14.488, 1.66], [9.387, 10.195, 6.055], [10.213, 13.925, 13.654], [3.301, 11.824, 0.423], [5.676, 5.316, 6.579], [1.503, 13.974, 12.642], [0.132, 13.24, 1.526], [9.633, 11.882, 14.999]], "Te": [[14.918, 7.302, 6.574], [14.45, 10.847, 4.428], [11.725, 9.246, 6.803], [10.01, 8.124, 9.736], [10.683, 3.761, 10.703], [12.603, 9.463, 10.323], [11.968, 13.311, 7.316], [8.703, 3.708, 14.447], [6.981, 12.135, 11.21], [1.108, 4.44, 14.516], [7.649, 14.007, 5.228], [0.326, 3.126, 7.209], [2.353, 10.153, 7.287], [5.054, 3.392, 8.442], [2.847, 5.369, 1.948], [13.393, 5.418, 10.071], [14.871, 0.64, 4.172], [3.661, 12.229, 5.901], [9.338, 0.297, 9.231], [9.364, 12.337, 7.62], [3.005, 15.151, 14.471], [11.81, 5.248, 2.141], [13.006, 1.676, 2.361], [11.768, 13.334, 4.574], [12.556, 9.052, 1.707], [3.479, 9.201, 0.938], [5.066, 6.567, 10.756], [6.803, 14.898, 14.663], [9.227, 6.237, 11.573], [9.519, 15.003, 1.818], [13.857, 6.881, 0.42], [7.799, 0.378, 12.078], [7.033, 8.96, 0.964], [5.205, 0.622, 11.012], [4.821, 2.962, 0.9], [9.97, 10.847, 3.527], [12.659, 14.558, 14.275], [6.886, 5.118, 0.583], [13.494, 4.987, 6.309], [4.382, 3.037, 12.31], [12.071, 6.518, 13.405], [0.695, 11.774, 14.617], [9.638, 4.374, 8.139], [3.35, 6.442, 6.472], [5.868, 9.961, 5.21], [14.909, 11.374, 10.622], [1.266, 3.405, 3.364], [13.416, 1.212, 6.606], [7.506, 5.303, 3.401], [2.048, 0.211, 10.274], [4.678, 7.658, 4.202], [6.094, 14.695, 3.001], [13.429, 13.78, 10.662], [0.417, 7.018, 9.36], [10.823, 6.922, 5.517], [3.423, 1.021, 6.218], [8.755, 8.371, 3.051], [2.463, 4.828, 8.95], [8.337, 2.036, 7.388], [12.493, 1.677, 9.569], [15.012, 11.291, 7.214], [1.597, 6.844, 13.16], [5.324, 2.708, 3.636], [8.831, 8.05, 14.227], [5.931, 9.441, 8.034], [7.308, 7.007, 7.915], [6.144, 12.068, 1.966], [6.589, 9.33, 11.138], [0.874, 7.09, 3.093], [12.015, 3.67, 13.871], [5.555, 13.052, 8.994], [1.579, 14.146, 6.601], [2.572, 10.074, 11.877], [10.846, 13.024, 11.187], [12.242, 9.725, 13.092], [14.531, 2.814, 12.936], [0.704, 0.552, 0.716], [9.837, 3.889, 3.756]]}}, "run_times": ["melt and quench on a learned NEP in LAMMPS, and an anneal on PET-MAD-S 1.6, 6 runs (100 atoms): 1,071 to 1,144 s each on 4 vCPUs (AMD EPYC).", "r²SCAN+rVV10 relaxation in VASP, 6 runs (100 atoms): 861 to 3,167 s each on 16 vCPUs (AMD EPYC, Intel Xeon).", "r²SCAN response to a field in VASP, with no result, 3 runs: 112 to 12,562 s each on 16 vCPUs (AMD EPYC, Intel Xeon).", "r²SCAN+rVV10 elastic constants in VASP, 6 runs (100 atoms): 1,184 to 2,280 s each on 16 vCPUs (AMD EPYC, Intel Xeon).", "HSE06 levels in VASP, 4 runs (100 atoms): 169 to 380 s each on 16 vCPUs (AMD EPYC, Intel Xeon).", "r²SCAN optical spectrum in VASP, 4 runs (100 atoms): 594 to 1,018 s each on 16 vCPUs (AMD EPYC, Intel Xeon).", "r²SCAN response to a field in VASP (100 atoms): 6,370 s on 16 vCPUs (AMD EPYC).", "r²SCAN+rVV10 force constants in VASP (100 atoms): 996 s on 16 vCPUs (AMD EPYC)."]}